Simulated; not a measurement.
{"formula": "TiTaMo", "space_group": "C2/m", "property": "optical response and colour of a metal", "method": {"name": "r²SCAN", "program": "dft", "known_error": "In our tests on 21 metals, its reflectance near 633 nm missed the measured one by 4 percentage points in the median, but by 19 to 28 in copper, TiN and AuAl₂, and in an earlier test by 38 in VN."}, "notes": ["The spectrum is that of independent particles, without local fields or spin–orbit coupling. The free electrons' damping isn't calculated, but taken as 0.1 eV. The transitions between bands are smeared by 0.1 eV, and their lifetimes, which would smooth peaks and dips, are left out.", "A reflectance is a flat surface's at normal incidence, and the colour is that of its mirror reflection in daylight. They and ε are means over polarisations. The film is free-standing and has that mean ε, and the sunlight is AM1.5G. The sphere is far smaller than the wavelength, and a value for a range is a mean over photon energy. The dip is the lowest clear local minimum from 390 to 750 nm, and its place is only rough.", "The lowest plasmon is taken as the first energy at which ε₁ rises through zero with an ε₂ under 2, or under 5 if that zero is sharp. The strongest peak of energy loss can lie far higher. Over 8 eV ε₁ often grazes zero, so the plasmon can be many eV wide, and another zero could have counted. Its energy hasn't been tested against measurement."], "structure": {"cell": {"a": 9.747, "b": 4.486, "c": 5.582, "beta": 124.79}, "sites": [["Ti", "4i", 0.0193, 0, 0.2653], ["Ta", "4i", 0.3258, 0, 0.8976], ["Mo", "4i", 0.3398, 0, 0.4148]], "relaxed_in": "r²SCAN", "starting_structure": "a calculated one from the Open Quantum Materials Database"}, "values": {"unscreened_plasma_energy_of_free_electrons_eV": 4.14, "least_unscreened_plasma_energy_over_polarisations_eV": 3.79, "polarisation_of_plasmon_and_onset": "in the direction in which the crystal conducts best", "lowest_plasmon_eV": 10.32, "interband_onset_eV": null, "reflectance_percent": {"450 nm": 52, "550 nm": 54, "633 nm": 57, "650 nm": 58}, "permittivity_at_633_nm": {"ε1": -0.98, "ε2": 24}, "dip_in_reflectance": {"wavelength_nm": 480, "reflectance_percent": 51}, "interband_ε2": {"0.5 eV": 115, "0.75 eV": 78, "1 eV": 51, "1.25 eV": 37, "1.5 eV": 29, "2 eV": 23, "3 eV": 22, "5 eV": 15}, "plasmonic_quality_−ε1/ε2_at_633_nm": 0.04, "colour_CIELAB": {"L*": 79, "a*": 2, "b*": 3, "C*": 3}, "sunlight_absorbed_by_an_opaque_piece_percent": 37, "daylight_through_a_10_nm_film_percent": 20, "width_of_hyperbolic_range_eV": 0.0, "absorption_of_a_small_sphere_in_water_um2_per_um3": {"400 to 700 nm": 11, "700 to 1350 nm": 4.2}, "mean_interband_ε2_from_800_to_2500_nm": 58}, "ground_state": {"method": "r²SCAN", "program": "dft", "energy_above_hull_meV_per_atom": 7, "magnetic_order": "none"}, "notes_on_the_results": {"notes": ["The free electrons' plasma energy is 4.14 eV (4.6 at 12° from c, 4.0 along b and 3.8 at 47° from a). The plasmon is given for light polarised in the direction in which the crystal conducts best. That polarisation's ε₁ first rises through zero at 2.34 eV, but with an ε₂ of 19 that is too damped to count as a plasmon. The lowest zero that is sharp, or has little loss, is the plasmon at 10.32 eV.", "For light polarised in the direction in which the crystal conducts best, the ε₂ of the transitions between bands is already over 1 at 0.3 eV, the lowest energy that is looked at, so no onset is given. A clear window, in which it stays under 1 just above the plasmon, is looked for only where the plasmon lies under 5 eV.", "At 633 nm, by axis, ε is −2.7 + 21i at 13° from a, −1.2 + 26i at 48° from c and 0.96 + 24i along b. Depending on the polarisation, the reflectance runs from 56 to 59%, a contrast of 3 points.", "The absorption of a small sphere of it in water has no strong, clear peak between 0.5 and 5 eV, but rises to 33 μm² per μm³ by 5 eV. The sphere's plasmon needs ε₁ near −3.5 and a small ε₂.", "From 3.30 eV to 4.17 eV, ε₁ is negative for one polarisation and positive for another, and that is the widest of several such stretches. But to count as hyperbolic it has to be larger in size than ε₂ in both, and no such range is 0.05 eV wide. Within that stretch it comes nearest at 3.76 eV, where ε is −1.2 + 20i nearly perpendicular to the bc plane and 1.1 + 18i at 4° from c."]}, "run_times": {"this_property": ["r²SCAN single point with independent-particle optics (6 atoms, 576 k-points, 61 empty bands): 56 min on 4 vCPUs (AMD EPYC)."]}}